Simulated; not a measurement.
{"formula": "C7H8ClNO", "space_group": "P2_1/c", "property": "electric field gradients and quadrupole couplings", "method": {"name": "r²SCAN+rVV10", "program": "dft", "known_error": "In our tests on 74 crystals, 83 quadrupole couplings of various elements lay typically 10% from the measured ones, and within 25% four times in five, though small ones can be far off."}, "notes": ["The gradients are for atoms at rest. Vzz is the tensor's principal value of largest size. A coupling is the size of eQVzz/h, for the isotope's tabulated quadrupole moment Q (Stone, IAEA, INDC(NDS)-0833, 2021). A site's number counts its element's sites in the structure's order.", "Our tests had no ²H, and no ¹⁴N in a molecule. Where water or a CH₃, NH₃ or NH₄ group turns, a measured coupling is an average, and can be far smaller.", "The remaining notes are on the crystal's structure and ground state.", "In a crystal of molecules, the gap in r²SCAN+rVV10 was typically 35 to 45% narrower than by G₀W₀ in our tests."], "caution": "Some of these results are doubtful; see the notes after them.", "values": {"sites": {"C1": {"Vzz_1e21_V_per_m2": -0.73, "asymmetry": 1.0}, "C2": {"Vzz_1e21_V_per_m2": 5.13, "asymmetry": 0.21}, "C3": {"Vzz_1e21_V_per_m2": 3.34, "asymmetry": 0.23}, "C4": {"Vzz_1e21_V_per_m2": 3.92, "asymmetry": 0.16}, "C5": {"Vzz_1e21_V_per_m2": -3.82, "asymmetry": 0.79}, "C6": {"Vzz_1e21_V_per_m2": -3.31, "asymmetry": 0.79}, "C7": {"Vzz_1e21_V_per_m2": 3.54, "asymmetry": 0.26}, "H1": {"Vzz_1e21_V_per_m2": 2.77, "asymmetry": 0.06, "isotope": "2H", "quadrupole_coupling_size_MHz": 0.192, "highest_NQR_line_MHz": 0.147}, "H2": {"Vzz_1e21_V_per_m2": 2.72, "asymmetry": 0.03, "isotope": "2H", "quadrupole_coupling_size_MHz": 0.188, "highest_NQR_line_MHz": 0.142}, "H3": {"Vzz_1e21_V_per_m2": 2.71, "asymmetry": 0.04, "isotope": "2H", "quadrupole_coupling_size_MHz": 0.188, "highest_NQR_line_MHz": 0.143}, "H4": {"Vzz_1e21_V_per_m2": 2.64, "asymmetry": 0.06, "isotope": "2H", "quadrupole_coupling_size_MHz": 0.183, "highest_NQR_line_MHz": 0.14}, "H5": {"Vzz_1e21_V_per_m2": 2.57, "asymmetry": 0.09, "isotope": "2H", "quadrupole_coupling_size_MHz": 0.177, "highest_NQR_line_MHz": 0.137}, "H6": {"Vzz_1e21_V_per_m2": 2.83, "asymmetry": 0.06, "isotope": "2H", "quadrupole_coupling_size_MHz": 0.195, "highest_NQR_line_MHz": 0.149}, "H7": {"Vzz_1e21_V_per_m2": 2.15, "asymmetry": 0.15, "isotope": "2H", "quadrupole_coupling_size_MHz": 0.149, "highest_NQR_line_MHz": 0.117}, "H8": {"Vzz_1e21_V_per_m2": 2.78, "asymmetry": 0.03, "isotope": "2H", "quadrupole_coupling_size_MHz": 0.192, "highest_NQR_line_MHz": 0.146}, "O": {"Vzz_1e21_V_per_m2": -18.0, "asymmetry": 0.33, "isotope": "17O", "quadrupole_coupling_size_MHz": 11.1, "highest_NQR_line_MHz": 3.27}, "N": {"Vzz_1e21_V_per_m2": 1.83, "asymmetry": 0.85, "isotope": "14N", "quadrupole_coupling_size_MHz": 0.905, "highest_NQR_line_MHz": 0.871}, "Cl": {"Vzz_1e21_V_per_m2": 2.91, "asymmetry": 0.07, "Vzz_axis": "towards a neighbouring H", "isotope": "35Cl", "quadrupole_coupling_size_MHz": 5.74, "highest_NQR_line_MHz": 2.87}}}, "structure": {"cell": {"a": 8.291, "b": 6.751, "c": 13.052, "beta": 103.61}, "sites": [["C", "4e", 0.003, 0.1396, 0.3851], ["C", "4e", 0.1874, 0.1295, 0.4206], ["C", "4e", 0.2158, 0.0896, 0.232], ["C", "4e", 0.2881, 0.1198, 0.3387], ["C", "4e", 0.3164, 0.0755, 0.1617], ["C", "4e", 0.4456, 0.6226, 0.201], ["C", "4e", 0.4601, 0.1355, 0.3724], ["H", "4e", 0.0379, 0.7238, 0.1876], ["H", "4e", 0.043, 0.4876, 0.1308], ["H", "4e", 0.0483, 0.7003, 0.0519], ["H", "4e", 0.0825, 0.0766, 0.2019], ["H", "4e", 0.2712, 0.0462, 0.0781], ["H", "4e", 0.3118, 0.6329, 0.1823], ["H", "4e", 0.438, 0.5906, 0.3545], ["H", "4e", 0.4804, 0.6596, 0.0455], ["O", "4e", 0.2591, 0.121, 0.5132], ["N", "4e", 0.4811, 0.0948, 0.1969], ["Cl", "4e", 0.2268, 0.6144, 0.4033]], "relaxed_in": "r²SCAN+rVV10", "starting_structure": "a measured one from the Crystallography Open Database"}, "ground_state": {"method": "r²SCAN+rVV10", "program": "dft", "energy_above_hull_meV_per_atom": 220, "magnetic_order": "none"}, "notes_on_the_results": {"notes": ["Among the atoms of Cl, Vzz lies along 2 different directions.", "By Löwdin's projections, Cl's p orbital along the axis of Vzz holds 1.86 electrons, and the two across it 1.93 each on average. These counts move charge from anions to cations, so they compare only between sites with like neighbours, and to about 0.03 electron. In our tests an imbalance of under 0.2 electron followed the gradient poorly.", "Where the asymmetry is near 1, Vzz's sign and axis say little.", "The remaining notes are on the crystal's structure and ground state.", "Its volume ends 8% smaller than in the measured structure from which it began. The calculation leaves out thermal and zero-point expansion."]}, "run_times": {"this_property": ["r²SCAN+rVV10 single point with electric field gradients (72 atoms, 60 k-points): 23 s on 16 vCPUs (Intel Xeon).", "r²SCAN+rVV10 single point (72 atoms, 60 k-points): 63 s on 16 vCPUs (Intel Xeon).", "Together these used 23 vCPU-minutes."]}}